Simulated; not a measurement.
{"formula": "Ca5Pd6Sn", "space_group": "Immm", "property": "optical response and colour of a metal", "method": {"name": "r²SCAN", "program": "dft", "known_error": "In our tests on 21 metals, its reflectance near 633 nm missed the measured one by 4 percentage points in the median, but by 19 to 28 in copper, TiN and AuAl₂, and in an earlier test by 38 in VN."}, "notes": ["The spectrum is that of independent particles, without local fields or spin–orbit coupling. The free electrons' damping isn't calculated, but taken as 0.1 eV. The transitions between bands are smeared by 0.1 eV, and their lifetimes, which would smooth peaks and dips, are left out.", "A reflectance is a flat surface's at normal incidence, and the colour is that of its mirror reflection in daylight. They and ε are means over polarisations. The film is free-standing and has that mean ε, and the sunlight is AM1.5G. The sphere is far smaller than the wavelength, and a value for a range is a mean over photon energy.", "The lowest plasmon is taken as the first energy at which ε₁ rises through zero with an ε₂ under 2, or under 5 if that zero is sharp. The strongest peak of energy loss can lie far higher. Over 8 eV ε₁ often grazes zero, so the plasmon can be many eV wide, and another zero could have counted. Its energy hasn't been tested against measurement."], "structure": {"cell": {"a": 4.923, "b": 6.874, "c": 14.708}, "sites": [["Ca", "2a", 0, 0, 0], ["Ca", "4i", 0, 0, 0.3321], ["Ca", "4j", 0.5, 0, 0.1663], ["Pd", "4h", 0, 0.2257, 0.5], ["Pd", "8l", 0, 0.2651, 0.1562], ["Sn", "2d", 0.5, 0, 0.5]], "relaxed_in": "r²SCAN", "starting_structure": "a calculated one from the Alexandria database"}, "values": {"unscreened_plasma_energy_of_free_electrons_eV": 3.85, "least_unscreened_plasma_energy_over_polarisations_eV": 3.45, "polarisation_of_plasmon_and_onset": "along a", "lowest_plasmon_eV": 9.96, "interband_onset_eV": null, "reflectance_percent": {"450 nm": 46, "550 nm": 58, "633 nm": 65, "650 nm": 66}, "permittivity_at_633_nm": {"ε1": -8.2, "ε2": 8.9}, "interband_ε2": {"0.5 eV": 97, "0.75 eV": 56, "1 eV": 34, "1.25 eV": 24, "1.5 eV": 14, "2 eV": 8.5, "3 eV": 5.9, "5 eV": 4.8}, "plasmonic_quality_−ε1/ε2_at_633_nm": 0.92, "colour_CIELAB": {"L*": 81, "a*": 2, "b*": 12, "C*": 12}, "sunlight_absorbed_by_an_opaque_piece_percent": 33, "daylight_through_a_10_nm_film_percent": 46, "width_of_hyperbolic_range_eV": 0.0, "absorption_of_a_small_sphere_in_water_um2_per_um3": {"400 to 700 nm": 35, "700 to 1350 nm": 4.9}, "mean_interband_ε2_from_800_to_2500_nm": 40}, "ground_state": {"method": "r²SCAN", "program": "dft", "energy_above_hull_meV_per_atom": 85, "magnetic_order": "none"}, "notes_on_the_results": {"notes": ["The free electrons' plasma energy is 3.85 eV (4.1 along a, 3.5 along b and 4.0 along c). The plasmon is given for light polarised along a, where the crystal conducts best. That polarisation's ε₁ first rises through zero at 4.00 eV, but with an ε₂ of 4.7 that is too damped to count as a plasmon. With such a loss a zero counts only if its width is under a fifth of its energy, and this one's width is 3.68 eV. The lowest zero that is sharp, or has little loss, is the plasmon at 9.96 eV.", "For light polarised along a, the ε₂ of the transitions between bands is already over 1 at 0.3 eV, the lowest energy that is looked at, so no onset is given. A clear window, in which it stays under 1 just above the plasmon, is looked for only where the plasmon lies under 5 eV.", "At 633 nm, depending on the polarisation, it reflects 60% along a, 65% along b and 69% along c, a contrast of 9 points.", "The absorption of a small sphere of it in water has no strong, clear peak between 0.5 and 5 eV. The sphere's plasmon needs ε₁ near −3.5 and a small ε₂.", "From 5.99 eV to 6.62 eV, ε₁ is negative for one polarisation and positive for another, and that is the widest of several such stretches. But to count as hyperbolic it has to be larger in size than ε₂ in both, and no such range is 0.05 eV wide. Within that stretch it comes nearest at 6.23 eV, where ε is 0.59 + 4.8i along a, −0.62 + 5.0i along b and −0.07 + 5.1i along c."]}, "run_times": {"this_property": ["r²SCAN single point with independent-particle optics (12 atoms, 243 k-points, 215 bands, k·p interpolation between the k-points): 4.8 min on 4 vCPUs (Intel Xeon)."]}}